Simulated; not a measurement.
{"formula": "NaLiTlCl3", "space_group": "P2_1/m", "property": "refractive index and optical absorption", "method": {"name": "r²SCAN+rVV10 by independent particles, moved to HSE06's gap, without excitons, local fields, phonons or spin–orbit coupling", "program": "dft", "known_error": "In our tests on 54 crystals with direct gaps over 1.2 eV, it missed the refractive index measured below the gap by 3% on average, while Abbe numbers were about a quarter too high, and absorption near the edge was often only half the measured."}, "notes": ["If p, d or f levels of Tl form a band edge, spin–orbit coupling mixes them, which can shrink the spread between polarisations.", "The onsets share the error of HSE06's gap. In our tests on ten halides of Tl or Pb, HSE06 without spin–orbit coupling missed the measured gap by 0.3 eV on average, either way.", "In our tests on five halides of Tl or Pb, HSE06's gap with the coupling was 0.4 to 1.0 eV narrower than the measured one.", "Coordinates of k are in the reciprocal axes of the conventional cell.", "The remaining notes are on the crystal's structure and ground state.", "Without spin–orbit coupling, the gap in r²SCAN+rVV10 of a halide of Tl or Pb is typically about 10% too narrow.", "With spin–orbit coupling a gap in r²SCAN+rVV10 is usually too narrow, so it needn't be nearer the real one than the gap without."], "caution": "Some of these results are doubtful; see the notes after them.", "values": {"refractive_index_at_long_wavelengths": 1.78, "electronic_permittivity": 3.15, "refractive_index_at_589_nm": 1.81, "refractive_index_at_589_nm_by_polarisation": {"at 35° from c": 1.78, "along b": 1.82, "at 20° from a": 1.84}, "birefringence_at_long_wavelengths": 0.045, "birefringence_at_589_nm": 0.052, "abbe_number": 29, "onset_of_direct_absorption_at_1_per_μm_eV": 5.12, "onset_above_band_gap_eV": 0.04, "onset_of_direct_absorption_at_10_per_μm_eV": 5.62, "direct_absorption_at_589_nm_per_μm": 0, "efficiency_of_an_ideal_solar_cell_0.5_μm_thick_by_direct_absorption_percent": 0.0}, "structure": {"cell": {"a": 8.405, "b": 4.113, "c": 9.074, "beta": 105.65}, "sites": [["Na", "2e", 0.163, 0.25, 0.1369], ["Li", "2e", 0.5948, 0.25, 0.6116], ["Tl", "2e", 0.7087, 0.25, 0.2285], ["Cl", "2e", 0.0425, 0.25, 0.8273], ["Cl", "2e", 0.3143, 0.25, 0.4614], ["Cl", "2e", 0.6104, 0.25, 0.8693]], "relaxed_in": "r²SCAN+rVV10", "starting_structure": "a calculated one from the Alexandria database"}, "ground_state": {"method": "r²SCAN+rVV10", "program": "dft", "energy_above_hull_meV_per_atom": 46, "magnetic_order": "none"}, "notes_on_the_results": {"notes": ["Every transition is moved up by 0.54 eV, which makes the least direct gap 5.08 eV, as in HSE06. That is also its band gap.", "The transition across r²SCAN+rVV10's least direct gap, at the zone-boundary point k = (0.5, 0, −0.5), is allowed: its Kane energy 2|p|²/m is 2.27 eV, as a mean over polarisations.", "Some polarisation reaches 1 per μm at 5.09 eV, and at 5.59 eV all of them do, a spread of 0.51 eV. The first polarisation lies at 26° from a and the last along b, 90° apart.", "Up to 12 eV, the mean ε₂, smoothed by 0.1 eV, has peaks of 5.4 at 7.0 eV and 3.9 at 10.5 eV.", "Spin–orbit coupling, which is left out, narrows the least direct gap by 0.25 eV, and may move the onsets by as much."]}, "run_times": {"this_property": ["HSE06 single point with band energies (12 atoms, 30 k-points, bands at 6 k-points): 21 s on 16 vCPUs (Intel Xeon).", "r²SCAN+rVV10 single point with independent-particle optics (12 atoms, 60 k-points, 30-point k-mesh for the optics, 102 bands, k·p interpolation between the k-points): 72 s on 4 vCPUs (Intel Xeon).", "r²SCAN+rVV10 single point with independent-particle optics (12 atoms, 60 k-points, 1 k-point for the optics, 32 empty bands): 37 s on 4 vCPUs (Intel Xeon).", "Together these used 13 vCPU-minutes."]}}